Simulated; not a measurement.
{"formula": "Ba2ErBiO6", "space_group": "C2/m", "property": "orbital make-up of the electronic states", "method": {"name": "r²SCAN, with Löwdin's projections of the states", "program": "our DFT code", "known_error": "In our tests on 61 crystals, our DFT code and VASP agreed within 0.05 eV on a centre and 1 point on a share nine times in ten, but another choice of orbitals often changes a share by 10 to 60% of itself, and typically moves a centre by 0.1 eV, or by 0.3 for an early metal's d and 0.7 for a metal's p."}, "notes": ["Our DFT code projects the states on free atoms' orbitals, made orthogonal by Löwdin's method, and our own script averages over energy, so counts and shares are approximate.", "A shell's centre is the mean energy of the middle 80% of its filled states, over all its element's atoms, and its marks are the means around their 10% and 90% points. Its count includes its share of the bonds, so a formally empty shell has one too.", "What a shell has below the lowest energy that is counted, as in the 2s bands of N, O and F, is left out, so its count can be short.", "Energies are from the valence-band top, and states are counted down to −12 eV, or −17 for Ba 5p and Bi 6s. A shell may have gaps between its marks, so its centre is a mean and needn't be a level. Weight in a distant band can pull a mark far out, and the centre too.", "The shares of the highest filled and the lowest empty state are means over any states that are degenerate with them. Those within 0.3 eV can differ, since a flatter band nearby can outweigh that state.", "The rest of the states lies in shells that aren't named, such as most elements' outer s, or in no orbital, as between the atoms. Most metals' empty p shells aren't projected on, so their neighbours' counts and shares take in part of that weight.", "The empty d shell of Ba is projected on for the shares, and not for the counts.", "The d shells of Ba and Er are wide enough to take in part of the neighbours' states, so their weight in the filled states can be too high.", "These states are calculated without spin–orbit coupling, which would split Ba 5p and Bi 6p.", "The remaining notes are on the crystal's structure and ground state.", "Er is calculated as trivalent, with its 4f electrons held in the core, so their moment and levels are left out. Its PAW file is pslibrary's, regenerated with an added f projector that was set by agreement with VASP.", "The gap in r²SCAN is usually too narrow, but the 4f levels that are left out, above all Pr's and Tb's, can really lie inside a wide gap, and make the real one narrower still.", "The ground state's values with spin–orbit coupling are our DFT code's without it, plus the changes that VASP finds in r²SCAN, since our DFT code can't add it with our PAW files that hold 4f electrons in the core."], "structure": {"cell": {"a": 10.467, "b": 6.043, "c": 6.07, "beta": 125.38}, "sites": [["Ba", "4i", 0.2496, 0, 0.7478], ["Er", "2a", 0, 0, 0], ["Bi", "2d", 0, 0.5, 0.5], ["O", "4i", 0.2562, 0, 0.2102], ["O", "8j", 0.024, 0.2554, 0.2807]], "relaxed_in": "r²SCAN", "starting_structure": "a calculated one, made by putting other elements into a structure from the Materials Project or the Crystallography Open Database and relaxing it with the learned potential PET-OMat"}, "values": {"filled_shells": {"Ba 5p": {"electrons_per_atom": 5.9, "centre_eV": -10.46, "lower_mark_eV": -10.6, "upper_mark_eV": -9.9}, "Er 5d": {"electrons_per_atom": 1.4, "centre_eV": -2.13, "lower_mark_eV": -6.1, "upper_mark_eV": -1.1}, "Bi 6s": {"electrons_per_atom": 0.9, "centre_eV": -8.17, "lower_mark_eV": -8.4, "upper_mark_eV": -8.0}, "Bi 6p": {"electrons_per_atom": 1.1, "centre_eV": -3.55, "lower_mark_eV": -4.0, "upper_mark_eV": -2.8}, "O 2p": {"electrons_per_atom": 5.1, "centre_eV": -1.36, "lower_mark_eV": -3.8, "upper_mark_eV": -0.3}}, "shares_within_0.3_eV_of_the_valence_band_top_percent": {"O 2p": 96, "Ba 5d": 2, "the rest": 2}, "shares_within_0.3_eV_of_the_conduction_band_bottom_percent": {"O 2p": 44, "Bi 6s": 31, "Er 5d": 10, "the rest": 15}, "shares_of_the_highest_filled_state_percent": {"O 2p": 96, "Ba 5d": 3, "the rest": 1}, "shares_of_the_lowest_empty_state_percent": {"O 2p": 43, "Bi 6s": 27, "the rest": 30}}, "ground_state": {"method": "r²SCAN", "program": "our DFT code", "energy_above_hull_meV_per_atom": 0, "magnetic_order_without_4f_moments": "none"}, "notes_on_the_results": {"notes": ["The highest energy at which Ba 5p holds most of the states is −10.29 eV, and the next band begins 1.75 eV above that."]}, "run_times": {"this_property": ["Our DFT code, r²SCAN single point with density of states, 2 runs (10 atoms, 6×6×6 k-mesh, 13×13×13 k-mesh for the density of states): 46 to 57 s each on 16 vCPUs (Intel Xeon).", "Of these, the runs added for the analysis of the shells (methods run: r²SCAN) used 12 vCPU-minutes.", "Of these, the runs added for the analysis of the band edges (methods run: r²SCAN) used 15 vCPU-minutes.", "A calculation may also rest on runs that weren't added for it."]}}